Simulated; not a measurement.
{"material": "amorphous Si₄₈Y₄₅Ti₇ oxynitride with 15% N", "family": "silicate, aluminate and oxynitride glasses", "design": {"Al": 0, "Mg": 0, "Sr": 0, "La": 0, "Y": 45, "Sc": 0, "Ta": 0, "Ti": 7, "nitrogen": 15}, "nominal_atomic_percent": {"Si": 18.11, "Y": 16.97, "Ti": 2.64, "O": 52.94, "N": 9.34}, "method": "A learned potential (a NEP fitted to r²SCAN) cooled 16 melts of about 400 atoms from 3787 K at 7 K/ps in LAMMPS. Anions were kept from pairing in the melts, and any percentage of N in the name is of the anions. The densities and neighbours are the potential's, at 300 K, over the 16 that stayed amorphous. The mean coordination counts the anions around a cation, which lie within 2.1 Å of Si, 2.55 Å of Ti and 3 Å of Y, or 0.1 Å more for nitrogen. The neighbours are counted in the same way. The rest are means over small cells, which the potential quenched faster. r²SCAN in the DFT code relaxed the atoms without spin, in a cell whose volume the potential had set, and HSE06 was run on the result. A gap lies between a cell's highest filled and lowest empty levels at Γ, so tail and defect states count. The formation energy is from the elements' crystals and O₂ and N₂ molecules, with no correction. The quench is many orders of magnitude faster than any real melt's, and the glass has no hydrogen or pores, so a deposited film may be denser or lighter. This composition may crystallise, unmix or lose nitrogen when it is really melted.", "check_against_measurements": {"summary": "This method's density was compared with 56 measurements on bulk silicate, aluminate and oxynitride glasses, of which 23 were new after the potential's last refit. It was 4% low on average and 11% low at worst, in the only glass with Ta, and a change between two glasses was off by 3.7% (root mean square). Only one glass had Ti, and every one with nitrogen also had Mg, Sr, Sc, Y or La. The number density is the same quantity over the known mean mass, so it has the same errors. No deposited film was compared, and nor was any gap, formation energy or coordination number.", "properties": {"density": {"bar": "met", "least_change_taken_as_resolved": "8%"}, "number density": {"bar": "met", "least_change_taken_as_resolved": "8%"}}}, "density_g_per_cm3": {"mean": 3.891, "standard_error": 0.011}, "atoms_per_nm3": {"mean": 75.051, "standard_error": 0.189}, "mean_coordination": {"mean": 5.267, "standard_error": 0.013}, "formation_energy_ev_per_atom": {"mean": -3.04, "standard_error": 0.008}, "r2scan_gap_ev": {"mean": 3.036, "standard_error": 0.201}, "hse06_gap_ev": {"mean": 4.166, "standard_error": 0.193}, "each_glass_density_g_per_cm3": [3.857, 3.855, 3.863, 3.893, 3.964, 3.868, 3.894, 3.893, 3.83, 3.902, 3.964, 3.832, 3.939, 3.917, 3.939, 3.845], "neighbours": {"Si": {"O": {"number": 3.011, "distance_angstrom": 1.646}, "N": {"number": 0.99, "distance_angstrom": 1.711}}, "Ti": {"O": {"number": 4.024, "distance_angstrom": 1.969}, "N": {"number": 0.994, "distance_angstrom": 1.967}}, "Y": {"O": {"number": 5.875, "distance_angstrom": 2.37}, "N": {"number": 0.782, "distance_angstrom": 2.521}}}, "small_cells": {"asked": 6, "relaxed": 6, "with_hse06": 6, "whose_relaxation_ended_early": 0, "with_crystalline_order": 0}, "run_times": ["a learned potential's quench at 7 K/ps in LAMMPS, 4 melts to a run, 4 runs (398 to 400 atoms): 2,670 to 4,145 s each on 4 vCPUs (AMD EPYC, Intel Xeon).", "a learned potential's quench of 6 small cells in LAMMPS (82 atoms): 272 s on 4 vCPUs (AMD EPYC).", "r²SCAN relaxation, 6 runs (77 to 82 atoms): 22 to 82 s each on 16 vCPUs (AMD EPYC, Intel Xeon).", "r²SCAN single point, 6 runs (77 to 82 atoms): 9 to 19 s each on 16 vCPUs (AMD EPYC, Intel Xeon).", "HSE06 single point, 6 runs (77 to 82 atoms): 22 to 34 s each on 16 vCPUs (AMD EPYC, Intel Xeon)."]}